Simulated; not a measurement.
{"formula": "Ba4Se3S", "space_group": "R-3m", "property": "Seebeck coefficient against doping and temperature", "of": {"carriers": "holes"}, "method": {"name": "Boltzmann equation at a constant relaxation time, on HSE06's bands with spin–orbit coupling, as our own script fitted them to its levels and r²SCAN's", "program": "The DFT code and BoltzTraP2 26.3.1", "known_error": "In our only tests with gaps over 1 eV in r²SCAN, on three oxides and TiCoSb, whose gaps reach 2.2 eV, it fell short of all 14 measured coefficients, typically by a third. Our checks add no k-points between the lines that a note describes, so a value can occasionally be off by several times what they show, above all where many bands cross near an edge, as in a supercell."}, "notes": ["Each mass is that of one parabolic band with as many holes and the same conductivity or Seebeck coefficient.", "The values without an axis are for grains of all orientations side by side.", "While one sign of carrier conducts, the coefficient depends on how the relaxation time changes with energy, and not on its length. The second set of values has scattering in proportion to the density of states, which in doped crystals missed measurements by more, nearly always falling short, and sometimes had the wrong sign.", "Doping only moves the Fermi level in the static crystal's bands, which is crude at 10²¹ per cm³. Phonon drag and polarons are left out, and whether the crystal can be so doped or so heated isn't calculated.", "The remaining notes are on the crystal's structure and ground state.", "The gap in r²SCAN+rVV10 is typically 20 to 30% too narrow, by our tests."], "caution": "Some of these results are doubtful; see the notes after them.", "structure": {"cell": {"a": 4.633, "c": 45.418}, "sites": [["Ba", "6c", 0, 0, 0.127], ["Ba", "6c", 0, 0, 0.3757], ["Se", "3a", 0, 0, 0], ["Se", "6c", 0, 0, 0.2487], ["S", "3b", 0, 0, 0.5]], "relaxed_in": "r²SCAN+rVV10", "starting_structure": "a guess, made by putting other elements into another crystal's structure, and relaxing or resizing it with learned potentials"}, "values": {"net_doping_per_cm3": [1e+18, 1e+19, 1e+20, 1e+21], "seebeck_coefficient_microvolt_per_K": {"300 K": [525, 331, 157, 74], "600 K": [647, 450, 261, 118], "900 K": [720, 522, 328, 157]}, "seebeck_coefficient_with_scattering_by_density_of_states_microvolt_per_K": {"300 K": [433, 243, 92, -5], "600 K": [551, 354, 169, 33], "900 K": [622, 424, 231, 70]}, "seebeck_coefficient_by_axis_microvolt_per_K": {"a": {"300 K": [527, 333, 162, 75], "600 K": [654, 457, 268, 123], "900 K": [726, 528, 334, 161]}, "c": {"300 K": [521, 326, 144, 67], "600 K": [627, 430, 240, 100], "900 K": [699, 501, 307, 141]}}, "conductivity_over_relaxation_time_1e18_per_ohm_m_s": {"300 K": [0.032, 0.32, 3.0, 20], "600 K": [0.025, 0.25, 2.4, 18], "900 K": [0.02, 0.2, 1.9, 16]}, "conductivity_over_relaxation_time_by_axis_1e18_per_ohm_m_s": {"a": {"300 K": [0.034, 0.34, 3.2, 24], "600 K": [0.028, 0.28, 2.7, 22], "900 K": [0.023, 0.23, 2.2, 19]}, "c": {"300 K": [0.027, 0.27, 2.5, 14], "600 K": [0.019, 0.19, 1.8, 12], "900 K": [0.014, 0.14, 1.3, 9.8]}}, "fermi_level_below_the_valence_band_top_eV": {"300 K": [-0.08, -0.02, 0.06, 0.2], "600 K": [-0.24, -0.12, 0.0, 0.18], "900 K": [-0.44, -0.26, -0.08, 0.14]}, "conductivity_mass_in_electron_masses": {"300 K": [0.88, 0.89, 0.95, 1.4], "600 K": [1.1, 1.1, 1.2, 1.5], "900 K": [1.4, 1.4, 1.5, 1.8]}, "seebeck_mass_in_electron_masses": {"300 K": [1.3, 1.3, 1.4, 2.5], "600 K": [1.6, 1.7, 1.7, 2.2], "900 K": [1.9, 1.9, 2.0, 2.2]}, "highest_power_factor_over_relaxation_time_1e10_W_per_m_K2_s": {"300 K": 11, "600 K": 26, "900 K": 39}, "doping_at_that_power_factor_per_cm3": {"300 K": 1e+21, "600 K": 9e+20, "900 K": 1e+21}, "seebeck_coefficient_at_that_power_factor_microvolt_per_K": {"300 K": 74, "600 K": 124, "900 K": 157}, "with_a_coefficient_of_at_least_100_microvolt_per_K": {"highest_power_factor_over_relaxation_time_1e10_W_per_m_K2_s": {"300 K": 7.4}, "doping_at_that_power_factor_per_cm3": {"300 K": 1e+20}, "seebeck_coefficient_at_that_power_factor_microvolt_per_K": {"300 K": 133}}, "gap_of_these_bands_eV": 2.7}, "ground_state": {"method": "r²SCAN+rVV10", "program": "dft", "energy_above_hull_meV_per_atom": 3, "magnetic_order": "none"}, "notes_on_the_results": {"notes": ["The bands are r²SCAN's, corrected by a fit to HSE06's own levels at 40 k-points. Near the edges the fit misses a point that is left out of it by about 2 meV, on average.", "The bands have a gap of 2.70 eV, against a gap of 2.25 eV in r²SCAN with spin–orbit coupling.", "The sums count the calculated bands' states within 1.2 eV of the band edges, with BoltzTraP2's limit on the Fermi function's argument (fd._FD_XMAX) set to 60. For the second set, our script finds the mean squared velocity at each energy in bins of 0.005 meV, on up to eight randomly shifted k-meshes.", "BoltzTraP2 interpolated the bands from 673 k-points that symmetry leaves distinct, and misses further points near the edges by about 1 meV. The crystal's lattice planes lie up to 15.1 Å apart, so each k-point near a band edge was put on a line of 16 across the zone, at right angles to those planes. As a check, the sums were repeated with lines of half as many, and with a Fourier series that is smoother from one line to the next, each time with other random shifts. That changes the given tables of Seebeck coefficients and conductivities by 3% or less, with a coefficient's size taken as at least 86 μV/K and at most 500.", "The highest power factor is sought among the dopings of 10¹⁷ to 10²¹ per cm³ that give the coefficient the carriers' own sign, and leave the Fermi level within 0.5 eV of the gap. At 300 and 900 K it is still rising at one of those limits. At 300 K its coefficient is under 100 μV/K in size, so the carriers' own conduction of heat would leave a poor thermoelectric."]}, "run_times": {"this_property": ["r²SCAN single point, 2 runs (8 atoms): 6 s (49 k-points) and 10 s (128 k-points) on 4 vCPUs (AMD EPYC).", "r²SCAN single point with band energies, 2 runs (8 atoms, 49 k-points): 8 s (bands at 9 k-points) and 12 s (bands at 35 k-points) on 4 vCPUs (AMD EPYC).", "r²SCAN+SOC single point with band energies, 3 runs (8 atoms, 49 k-points): from 11 s (bands at 20 k-points) to 37 s (bands at 129 k-points) on 16 vCPUs (AMD EPYC), summing to 72 s.", "r²SCAN+SOC single point with band energies, 2 runs (8 atoms, 49 k-points): 15 s (bands at 6 k-points) and 18 s (bands at 4 k-points) on 4 vCPUs (AMD EPYC).", "Gaussian-process model of a hybrid's correction to the bands, 3 runs: 1 to 2 s each on 4 vCPUs (AMD EPYC), summing to 5 s.", "HSE06+SOC single point with band energies, 2 runs (8 atoms, 16 k-points, light settings): 2.2 min (bands at 16 k-points) and 3.2 min (bands at 20 k-points) on 16 vCPUs (AMD EPYC).", "r²SCAN+SOC single point with band energies, 4 runs (8 atoms, 49 k-points, bands at 115 k-points): 30 to 99 s each on 16 vCPUs (Intel Xeon), summing to 4.3 min.", "BoltzTraP2, band interpolation and Boltzmann transport, 3 runs (8 atoms, 10 bands): from 19 s (341 irreducible k-points) to 30 s (673 irreducible k-points) on 4 vCPUs (Intel Xeon), summing to 79 s.", "Together these used 3.1 vCPU-hours."]}}